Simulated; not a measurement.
{"formula": "CuPS3", "space_group": "R-3", "property": "Bader charges", "method": {"name": "r²SCAN+rVV10, with Bader's analysis of the density", "program": "our DFT code", "known_error": "In our tests on over 100 crystals, our DFT code's and VASP's mean charges of an element differed by 0.01 e in the median, and by about 0.3 e at most, in perchlorates, where our DFT code's match a calculation with all the electrons."}, "notes": ["A Bader charge is not an oxidation state: in a salt it's usually smaller, and in an alloy it also counts how the atoms share the space.", "Our own script averages the atoms' charges, and gives any maximum of the density on a bond between two like atoms of a non-metal or metalloid to those atoms.", "Electrons between the atoms, as in an electride, count as an atom's unless the density has a maximum there.", "The remaining notes are on the crystal's structure and ground state.", "r²SCAN+rVV10 can give a metal moments that are too large, or that the real one lacks, and can choose the wrong order."], "caution": "The crystal's structure or ground state is in some doubt; see the notes after the results.", "values": {"mean_charges_e": {"Cu": 0.74, "P": 1.32, "S": -0.69}, "mean_basin_volumes_Å3": {"Cu": 11.1, "P": 10.8, "S": 24.2}}, "structure": {"cell": {"a": 5.851, "c": 19.111}, "sites": [["Cu", "6c", 0, 0, 0.1668], ["P", "6c", 0, 0, 0.4427], ["S", "18f", -0.0003, 0.337, 0.4186]], "relaxed_in": "r²SCAN+rVV10", "starting_structure": "a calculated one from the Open Quantum Materials Database"}, "ground_state": {"method": "r²SCAN+rVV10", "program": "our DFT code", "energy_above_hull_meV_per_atom": 59, "magnetic_order": "ferromagnetic", "kind_of_order_is_decided_in_this_method": false}, "notes_on_the_results": {"notes": ["The remaining notes are on the crystal's structure and ground state.", "The crystal lies 59 meV per atom above another structure of this formula, one from the Materials Project in space group P4_2/mnm.", "The magnetic order is undecided, since the lowest states are too close to rank with confidence."]}, "run_times": {"this_property": ["Our DFT code, r²SCAN+rVV10 single point with Bader charges (10 atoms, 648 k-points, spin-polarised): 30 s on 16 vCPUs (AMD EPYC)."]}}